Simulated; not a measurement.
{"material": "amorphous SiO₂/largely crystalline HfO₂ with an oxide layer of 75% Eu and 25% Rb", "family": "dipole layers between amorphous silica and largely crystalline hafnia", "design": {"dopant": "Rb", "codopant": "Eu", "share": 75}, "added_cations_1e14_per_cm2": {"Eu": 5.44, "Rb": 1.81}, "method": "Learned potentials made this structure. NEP89 quenched the two films, and PET-MAD relaxed them, and then, with every mass set to 25 u, melted the middle of the stack at 5000 K, held it at 3200 K for 4.5 ps, cooled it to 1400 K in 9 ps and then to 100 K, and relaxed it. r²SCAN in VASP at 420 eV (PAW, Γ point, dipole correction) then relaxed it for up to 12 steps, towards 0.12 eV/Å. Atoms tagged 0 stayed where the potentials put them, and those tagged 2 moved as one body. A threshold shift is the vacuum step of a blank, which is the same stack with a layer of HfO₂, less this stack's. The learned potential is poor for open 4f shells, so it melted Y in place of Eu, and only the DFT relaxation tells the two apart. There Eu is trivalent, with its 4f electrons held in the core, so their levels are left out of the gap. Our DFT code has no PAW file of Eu, Gd or Yb with 4f in the core, so VASP calculated these cells. The undoped ones are our DFT code's.", "check_against_measurements": "This method missed its check: for six elements, differences between mean shifts were 0.32 V off, where 0.25 was allowed and predicting no change gives 0.44. That supports a large change's direction, and not its size. The other quantities are unchecked. No measured shift was compared for Eu. No measured shift was compared for Rb.", "limits": "There is no silicon channel, gate metal or fixed charge, and the layer was put at the interface by hand. The potentials have no explicit long-range electrostatics. PET-MAD's energies favour large dipoles more than r²SCAN's do, so it probably exaggerates differences between layers. The slab's free faces can set its gap. The melt's height is fixed by an assumed volume for each oxide, which the added thickness mostly repeats.", "note": "This is one small glass. Its step scatters from glass to glass by 0.6 to 1.2 V, depending on the layer, so only the mean of many is a prediction. A state's shares are of its weight inside VASP's PAW spheres, and another division would give other shares.", "zero_of_the_shifts": "The blank only adds HfO₂ to HfO₂, which should shift nothing, yet its vacuum step lies 0.26 ± 0.05 V from that of the stack with no layer, for an unknown cause. So the zero of these shifts is unsure by about that much, and those from the blank were mostly more negative than the measured ones.", "threshold_shift_of_all_cells_V": {"mean": -0.809, "standard_error": 0.083, "cells": 127, "mean_from_the_stack_with_no_layer": -0.547}, "r2SCAN": {"vacuum_step_hafnia_less_silica_eV": 1.516, "slab_gap_eV": 2.783, "highest_filled_state_shares": {"O": 0.95, "Si": 0.0, "Hf": 0.05, "Eu": 0.0, "Rb": 0.0}, "lowest_empty_state_shares": {"O": 0.57, "Si": 0.4, "Hf": 0.0, "Eu": 0.02, "Rb": 0.01}, "threshold_shift_V": -3.193, "largest_force_left_eV_per_angstrom": 0.061, "dopants": {"Eu": {"effective_coordination_number": 5.07, "oxygen_bond_angstrom": 2.284, "share_of_its_oxygens_on_Si": 0.22, "share_of_its_oxygens_on_Hf": 0.7}, "Rb": {"effective_coordination_number": 6.58, "oxygen_bond_angstrom": 3.026, "share_of_its_oxygens_on_Si": 0.75, "share_of_its_oxygens_on_Hf": 0.19}}, "Si_O_Si_bridges": 46, "oxygens_on_one_Si": 4, "O_O_bonds": 0}, "structure_from_the_learned_potentials": {"cell_angstrom": [10.5, 10.5, 29.0], "elements": "O O O O Si O O Si Si Si O O Si O O O O Si Si O O O O O Si Si O Si O O O O O Si Si Si O Si Si Si Si O O O O O O Si O O O O O O O O O O Si Si Si O O Si O O Si O O O Si O O O Hf O O Hf O O O Hf O O Hf O Hf Hf O O O O Hf Hf Hf O O O Hf Hf O O O O O O O Hf Hf Hf Hf O O Hf Hf O O O O Hf O O Hf Hf O Hf O Hf O O O Hf O O O O O O Hf O O O O O O Eu Eu Eu Eu O O O O O O Eu O Rb Eu Rb O O", "tags": "010010111110011101101110100110101000000001110010011010100001000001101110212112121222212221121112211222222211111112221111121121121212121222221211111111111111111111", "positions_angstrom": [[6.782, 2.084, 7.472], [8.843, 8.472, 10.899], [2.41, 1.189, 8.269], [6.141, 0.869, 5.232], [1.776, 7.208, 11.961], [6.708, 7.78, 6.5], [5.171, 7.414, 12.26], [10.446, 0.9, 11.436], [0.323, 5.451, 9.769], [4.204, 8.76, 12.496], [2.668, 3.509, 12.108], [4.824, 8.987, 5.353], [7.979, 6.825, 6.918], [5.085, 2.24, 11.964], [4.604, 6.203, 9.819], [1.397, 6.465, 10.502], [10.348, 5.186, 8.154], [2.448, 0.313, 9.615], [8.41, 7.242, 9.922], [9.706, 1.882, 7.874], [1.28, 0.63, 10.631], [8.483, 8.502, 13.679], [9.367, 5.988, 10.274], [5.014, 4.557, 7.669], [5.128, 0.849, 11.101], [10.426, 5.354, 6.538], [1.465, 5.712, 6.086], [0.998, 3.674, 12.048], [2.276, 9.279, 9.178], [2.702, 5.34, 8.364], [0.596, 3.99, 10.449], [10.083, 3.88, 5.982], [0.252, 2.201, 12.333], [9.359, 0.531, 8.709], [7.016, 2.098, 5.859], [4.957, 0.007, 5.96], [5.346, 5.989, 5.41], [6.513, 0.741, 8.329], [1.21, 9.049, 7.992], [5.143, 7.518, 6.02], [9.977, 2.309, 6.328], [6.98, 6.604, 10.473], [3.822, 8.885, 14.016], [2.769, 6.648, 16.03], [9.336, 6.486, 6.043], [7.905, 10.429, 8.347], [3.77, 0.736, 10.319], [2.366, 6.455, 7.237], [0.948, 1.643, 5.993], [5.188, 10.0, 11.981], [6.234, 1.059, 9.906], [7.331, 5.355, 7.108], [10.058, 10.264, 12.513], [8.602, 1.874, 5.519], [4.132, 3.622, 9.949], [1.222, 7.476, 7.782], [6.362, 3.542, 5.459], [3.753, 7.246, 6.883], [2.174, 0.802, 6.673], [5.52, 6.313, 11.145], [5.979, 4.816, 6.389], [10.334, 9.829, 8.268], [5.356, 10.391, 7.558], [4.13, 4.898, 8.985], [1.809, 9.721, 6.645], [2.849, 8.451, 11.624], [4.196, 3.569, 11.589], [3.577, 0.885, 5.852], [9.311, 1.02, 10.267], [5.191, 4.878, 11.964], [9.475, 8.675, 12.466], [8.545, 7.534, 8.238], [7.712, 5.603, 21.941], [9.431, 1.83, 20.105], [2.46, 6.722, 22.238], [2.562, 6.994, 20.019], [5.752, 7.451, 15.531], [9.462, 1.471, 22.239], [7.542, 4.57, 18.02], [7.71, 8.13, 21.749], [7.68, 7.117, 17.974], [4.21, 4.139, 23.338], [4.202, 2.882, 21.755], [5.96, 8.095, 23.701], [2.46, 1.474, 22.239], [9.43, 0.259, 15.895], [5.962, 6.721, 22.233], [4.209, 9.388, 23.336], [2.463, 5.288, 23.768], [0.86, 1.869, 18.081], [7.701, 9.664, 17.951], [0.707, 8.129, 21.752], [7.8, 8.396, 19.631], [2.389, 0.465, 18.415], [4.206, 3.216, 19.607], [5.963, 5.287, 23.762], [0.708, 2.88, 21.757], [2.433, 9.524, 19.958], [6.054, 0.391, 18.243], [5.961, 1.472, 22.238], [9.461, 2.844, 23.71], [2.458, 8.096, 23.707], [5.96, 0.036, 23.764], [2.461, 0.038, 23.766], [4.21, 0.357, 21.946], [7.71, 2.879, 21.754], [7.575, 1.814, 18.034], [9.318, 5.819, 18.072], [7.705, 3.104, 19.56], [0.766, 3.077, 19.665], [4.197, 8.484, 19.718], [4.35, 7.275, 18.085], [4.151, 9.909, 18.166], [0.71, 9.384, 23.337], [7.711, 9.384, 23.335], [9.461, 0.034, 23.766], [2.392, 4.302, 19.614], [9.518, 9.448, 19.807], [5.994, 7.002, 20.129], [2.946, 2.884, 16.251], [9.374, 6.935, 20.053], [7.711, 0.354, 21.948], [2.644, 5.923, 18.094], [5.989, 5.788, 18.527], [9.46, 8.093, 23.704], [0.728, 8.308, 19.587], [9.664, 4.224, 19.281], [7.712, 4.138, 23.334], [5.888, 1.763, 19.992], [9.46, 5.287, 23.764], [2.504, 6.311, 13.082], [0.711, 4.136, 23.341], [2.509, 1.741, 20.116], [5.959, 2.847, 23.706], [0.893, 9.634, 17.992], [0.711, 0.353, 21.946], [0.713, 5.602, 21.948], [2.459, 2.846, 23.711], [9.462, 6.72, 22.235], [4.202, 8.132, 21.752], [6.022, 9.53, 19.806], [4.21, 5.605, 21.947], [3.999, 2.038, 17.936], [5.967, 4.305, 19.953], [1.31, 2.826, 15.023], [4.243, 6.103, 14.522], [9.52, 0.468, 18.144], [7.515, 8.859, 15.773], [0.962, 5.186, 15.091], [0.33, 4.686, 13.034], [4.077, 3.978, 15.079], [0.365, 7.82, 12.531], [0.708, 6.767, 18.186], [5.902, 10.255, 16.232], [1.843, 4.355, 17.033], [4.148, 8.864, 16.173], [4.372, 4.684, 18.018], [7.576, 3.148, 15.632], [0.706, 0.789, 14.962], [7.908, 3.622, 9.852], [9.661, 5.49, 16.168], [2.526, 0.659, 16.195]]}, "structure_after_r2SCAN": {"cell_angstrom": [10.5, 10.5, 29.0], "elements": "O O O O Si O O Si Si Si O O Si O O O O Si Si O O O O O Si Si O Si O O O O O Si Si Si O Si Si Si Si O O O O O O Si O O O O O O O O O O Si Si Si O O Si O O Si O O O Si O O O Hf O O Hf O O O Hf O O Hf O Hf Hf O O O O Hf Hf Hf O O O Hf Hf O O O O O O O Hf Hf Hf Hf O O Hf Hf O O O O Hf O O Hf Hf O Hf O Hf O O O Hf O O O O O O Hf O O O O O O Eu Eu Eu Eu O O O O O O Eu O Rb Eu Rb O O", "tags": "010010111110011101101110100110101000000001110010011010100001000001101110212112121222212221121112211222222211111112221111121121121212121222221211111111111111111111", "positions_angstrom": [[6.782, 2.084, 7.472], [8.957, 8.478, 10.792], [2.41, 1.189, 8.269], [6.141, 0.869, 5.232], [1.904, 7.233, 11.789], [6.708, 7.78, 6.5], [5.248, 7.451, 12.189], [10.435, 0.928, 11.401], [0.341, 5.415, 9.755], [4.282, 8.811, 12.321], [2.685, 3.505, 12.069], [4.824, 8.987, 5.353], [7.979, 6.825, 6.918], [5.124, 2.266, 11.967], [4.636, 6.223, 9.769], [1.428, 6.468, 10.38], [10.348, 5.186, 8.154], [2.46, 0.323, 9.621], [8.463, 7.222, 9.902], [9.706, 1.882, 7.874], [1.251, 0.61, 10.589], [8.618, 8.381, 13.525], [9.387, 5.947, 10.265], [5.014, 4.557, 7.669], [5.147, 0.903, 11.075], [10.426, 5.354, 6.538], [1.465, 5.712, 6.086], [1.03, 3.697, 12.012], [2.311, 9.3, 9.138], [2.702, 5.34, 8.364], [0.66, 3.948, 10.382], [10.083, 3.88, 5.982], [0.266, 2.226, 12.29], [9.359, 0.531, 8.709], [7.016, 2.098, 5.859], [4.957, 0.007, 5.96], [5.346, 5.989, 5.41], [6.513, 0.741, 8.329], [1.21, 9.049, 7.992], [5.143, 7.518, 6.02], [9.977, 2.309, 6.328], [7.024, 6.616, 10.423], [3.784, 9.118, 13.768], [3.037, 6.906, 15.756], [9.336, 6.486, 6.043], [7.905, 10.429, 8.347], [3.735, 0.798, 10.379], [2.366, 6.455, 7.237], [0.948, 1.643, 5.993], [5.332, 9.981, 11.784], [6.212, 1.144, 9.861], [7.331, 5.355, 7.108], [10.075, 10.272, 12.437], [8.602, 1.874, 5.519], [4.158, 3.65, 9.975], [1.222, 7.476, 7.782], [6.362, 3.542, 5.459], [3.753, 7.246, 6.883], [2.174, 0.802, 6.673], [5.568, 6.333, 11.085], [5.979, 4.816, 6.389], [10.334, 9.829, 8.268], [5.356, 10.391, 7.558], [4.13, 4.898, 8.985], [1.809, 9.721, 6.645], [2.993, 8.434, 11.386], [4.231, 3.607, 11.636], [3.577, 0.885, 5.852], [9.29, 1.059, 10.248], [5.278, 4.903, 11.909], [9.602, 8.665, 12.35], [8.545, 7.534, 8.238], [8.067, 5.967, 21.565], [9.792, 2.206, 19.729], [2.815, 7.086, 21.861], [2.896, 7.342, 19.67], [5.994, 7.609, 15.301], [9.817, 1.834, 21.862], [7.901, 4.945, 17.698], [8.065, 8.493, 21.372], [8.0, 7.497, 17.606], [4.565, 4.502, 22.961], [4.557, 3.246, 21.378], [6.315, 8.459, 23.324], [2.815, 1.837, 21.863], [9.748, 0.489, 15.544], [6.317, 7.085, 21.856], [4.564, 9.752, 22.959], [2.818, 5.652, 23.391], [1.279, 2.214, 17.707], [8.033, 10.033, 17.679], [1.062, 8.492, 21.375], [8.132, 8.757, 19.306], [2.752, 0.788, 18.141], [4.569, 3.561, 19.252], [6.318, 5.651, 23.385], [1.063, 3.243, 21.38], [2.767, 9.865, 19.645], [6.4, 0.727, 17.913], [6.316, 1.835, 21.861], [9.816, 3.207, 23.333], [2.813, 8.459, 23.331], [6.315, 0.399, 23.388], [2.816, 0.401, 23.389], [4.565, 0.72, 21.569], [8.065, 3.243, 21.377], [7.895, 2.184, 17.664], [9.646, 6.191, 17.79], [8.049, 3.458, 19.194], [1.128, 3.422, 19.309], [4.545, 8.835, 19.389], [4.642, 7.611, 17.776], [4.502, 10.284, 17.898], [1.065, 9.748, 22.96], [8.066, 9.747, 22.958], [9.816, 0.398, 23.389], [2.754, 4.644, 19.271], [9.888, 9.763, 19.454], [6.35, 7.36, 19.753], [3.147, 3.062, 15.955], [9.694, 7.272, 19.677], [8.066, 0.718, 21.571], [2.966, 6.219, 17.81], [6.322, 6.133, 18.169], [9.815, 8.456, 23.327], [1.092, 8.64, 19.238], [10.039, 4.555, 18.886], [8.067, 4.501, 22.958], [6.233, 2.121, 19.615], [9.814, 5.65, 23.387], [2.646, 6.329, 12.879], [1.066, 4.5, 22.964], [2.851, 2.098, 19.768], [6.314, 3.21, 23.329], [1.298, 9.934, 17.629], [1.066, 0.716, 21.57], [1.068, 5.965, 21.571], [2.814, 3.21, 23.334], [9.817, 7.084, 21.858], [4.557, 8.495, 21.375], [6.362, 9.884, 19.483], [4.564, 5.969, 21.57], [4.3, 2.377, 17.604], [6.309, 4.654, 19.575], [1.511, 3.003, 14.728], [4.543, 6.198, 14.37], [9.88, 0.812, 17.806], [7.817, 8.938, 15.623], [1.226, 5.492, 14.849], [0.314, 4.796, 12.858], [4.28, 4.028, 14.684], [0.539, 7.903, 12.373], [1.052, 7.082, 17.856], [6.213, 10.461, 15.946], [2.158, 4.631, 16.727], [4.374, 9.156, 15.921], [4.721, 5.038, 17.649], [8.369, 3.492, 15.276], [1.071, 0.871, 14.622], [7.873, 3.601, 10.168], [9.901, 5.933, 15.86], [2.913, 0.906, 15.889]]}, "run_times": ["melt and quench of 2 cells with the learned potential PET-MAD, 64 runs (162 atoms): 2,958 to 5,435 s each on 4 vCPUs (AMD EPYC, Intel Xeon).", "r²SCAN relaxation in VASP, 127 runs (162 atoms): 1,085 to 6,194 s each on 16 vCPUs (AMD EPYC, Intel Xeon).", "HSE06 single point in VASP, 4 runs (162 atoms): 1,265 to 1,934 s each on 16 vCPUs (AMD EPYC, Intel Xeon)."]}